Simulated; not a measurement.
{"formula": "AgAsS2", "space_group": "R-3", "property": "phonon spectrum", "method": {"name": "harmonic phonons by finite displacements in r²SCAN", "program": "The DFT code for the forces and phonopy 4.13 for the interpolation, with our own scripts for the force constants and sums", "known_error": "In our tests of r²SCAN on insulators without moments, the highest optical frequency at Γ, without any longitudinal shift, was typically 1.3% from the measured one (91 crystals) and the entropy at 298 K 1.2% (62), with nine in ten within about 6 and 4%, but one soft polar mode was 30% too low."}, "notes": ["The force constants are from frozen waves at 4 distinct wavevectors, on a superlattice that is at least 17 Å across.", "The LO–TO splitting is from Born charges and ε∞ found by perturbation theory with r²SCAN.", "The optical frequencies at Γ are without the shift of the longitudinal modes.", "The sums over the modes are given whether or not the crystal survives to each temperature, and leave out anharmonicity and thermal expansion.", "An instability between the calculated wavevectors could be missed, as could a weak one to a uniform strain.", "The Debye temperature is that of a Debye spectrum with the same mean frequency, and can lie far from the usual one, which rests on the sound waves.", "The dispersion's lines are in the reciprocal axes of the conventional cell, and run from Γ up to the wave that doubles the primitive cell. A point with * is interpolated, which is least sure for the lowest branches, and can make a real mode imaginary. At ζ = 0 the longitudinal modes have their shift for that direction.", "Wavevectors q are in the reciprocal axes of the conventional cell. After ≡ comes the shortest equivalent one.", "The remaining notes are on the crystal's structure and ground state.", "r²SCAN puts Cu's and Ag's filled d levels too high, so such a compound's gap is typically 0.6 to 1.1 eV too narrow, and can close."], "values": {"has_imaginary_modes": false, "highest_frequency_cm-1": 391, "optical_frequencies_at_gamma_cm-1": [33, 41, 41, 45, 45, 45, 47, 47, 48, 49, 60, 60, 62, 62, 65, 73, 73, 83, 84, 84, 87, 93, 93, 93, 98, 98, 103, 124, 124, 128, 128, 134, 134, 164, 164, 167, 167, 176, 184, 184, 184, 187, 187, 201, 201, 204, 211, 211, 213, 236, 236, 270, 276, 303, 303, 305, 305, 348, 348, 349, 349, 355, 356, 374, 379, 382, 382, 386, 386], "highest_longitudinal_frequency_at_gamma_cm-1": 388, "frequencies_at_zone_boundary_cm-1": {"q = (1/2, 0, 1/2)": [23, 29, 32, 38, 38, 39, 44, 46, 46, 48, 51, 54, 56, 57, 58, 61, 63, 65, 78, 78, 80, 82, 86, 87, 90, 91, 93, 94, 99, 100, 115, 122, 125, 127, 129, 141, 162, 164, 168, 169, 178, 180, 184, 184, 189, 194, 202, 205, 209, 209, 211, 213, 235, 239, 271, 278, 299, 306, 308, 310, 346, 346, 350, 350, 356, 357, 376, 378, 379, 383, 386, 389], "q = (0, 1/2, 1) ≡ (1/2, 1/2, 0)": [32, 34, 38, 38, 40, 43, 44, 46, 48, 50, 50, 52, 54, 58, 59, 62, 65, 66, 78, 78, 79, 82, 85, 88, 88, 91, 93, 94, 98, 98, 114, 115, 120, 123, 131, 139, 164, 165, 166, 169, 177, 181, 186, 188, 189, 193, 204, 205, 207, 208, 212, 215, 237, 239, 272, 278, 300, 301, 306, 319, 345, 346, 350, 351, 357, 358, 377, 378, 379, 385, 386, 388], "q = (0, 0, 3/2) ≡ (0, 1, 1/2)": [37, 37, 38, 38, 39, 46, 47, 47, 49, 51, 51, 53, 58, 58, 58, 58, 70, 70, 76, 76, 79, 80, 86, 86, 90, 93, 93, 94, 94, 96, 111, 111, 121, 121, 130, 136, 162, 162, 171, 171, 177, 179, 179, 187, 196, 199, 199, 208, 208, 211, 211, 213, 237, 238, 272, 279, 301, 301, 312, 312, 345, 345, 350, 350, 358, 359, 374, 382, 382, 383, 383, 391]}, "dispersion_cm-1": {"(ζ, 0, 0)": {"ζ = 0": [0, 0, 0, 33, 41, 41, 45, 45, 45, 47, 47, 48, 49, 60, 60, 62, 62, 65, 73, 76, 83, 84, 84, 87, 93, 93, 94, 98, 98, 103, 124, 125, 128, 128, 134, 134, 164, 164, 167, 169, 176, 184, 184, 184, 187, 189, 201, 204, 211, 211, 213, 215, 236, 236, 270, 276, 303, 305, 305, 321, 348, 349, 349, 349, 355, 356, 374, 379, 382, 382, 386, 388], "ζ = 3/4*": [32, 34, 37, 40, 41, 42, 44, 46, 48, 49, 50, 54, 55, 56, 59, 61, 64, 66, 78, 78, 82, 85, 85, 86, 87, 90, 93, 94, 97, 98, 114, 116, 120, 124, 131, 139, 163, 164, 167, 170, 178, 179, 183, 186, 193, 196, 201, 205, 207, 210, 212, 214, 236, 239, 272, 278, 300, 301, 308, 316, 345, 346, 350, 351, 357, 358, 376, 379, 379, 385, 387, 387], "ζ = 3/2": [32, 34, 38, 38, 40, 43, 44, 46, 48, 50, 50, 52, 54, 58, 59, 62, 65, 66, 78, 78, 79, 82, 85, 88, 88, 91, 93, 94, 98, 98, 114, 115, 120, 123, 131, 139, 164, 165, 166, 169, 177, 181, 186, 188, 189, 193, 204, 205, 207, 208, 212, 215, 237, 239, 272, 278, 300, 301, 306, 319, 345, 346, 350, 351, 357, 358, 377, 378, 379, 385, 386, 388]}, "(ζ, ζ, 0)": {"ζ = 0": [0, 0, 0, 33, 41, 41, 45, 45, 45, 47, 47, 48, 49, 60, 60, 62, 62, 65, 73, 76, 83, 84, 84, 87, 93, 93, 94, 98, 98, 103, 124, 125, 128, 128, 134, 134, 164, 164, 167, 169, 176, 184, 184, 184, 187, 189, 201, 204, 211, 211, 213, 215, 236, 236, 270, 276, 303, 305, 305, 321, 348, 349, 349, 349, 355, 356, 374, 379, 382, 382, 386, 388], "ζ = 1/3*": [26, 29, 36, 40, 41, 41, 44, 46, 48, 48, 50, 51, 54, 55, 59, 62, 63, 65, 77, 77, 82, 84, 87, 87, 89, 91, 93, 94, 97, 99, 116, 119, 122, 125, 132, 138, 163, 163, 167, 171, 178, 180, 186, 186, 188, 194, 203, 205, 208, 209, 212, 214, 237, 238, 272, 278, 300, 302, 306, 319, 345, 347, 350, 351, 357, 357, 376, 379, 380, 384, 386, 388], "ζ = 1/2": [32, 34, 38, 38, 40, 43, 44, 46, 48, 50, 50, 52, 54, 58, 59, 62, 65, 66, 78, 78, 79, 82, 85, 88, 88, 91, 93, 94, 98, 98, 114, 115, 120, 123, 131, 139, 164, 165, 166, 169, 177, 181, 186, 188, 189, 193, 204, 205, 207, 208, 212, 215, 237, 239, 272, 278, 300, 301, 306, 319, 345, 346, 350, 351, 357, 358, 377, 378, 379, 385, 386, 388]}, "(0, 0, ζ)": {"ζ = 0": [0, 0, 0, 33, 41, 41, 45, 45, 45, 47, 47, 48, 49, 60, 60, 62, 62, 68, 73, 73, 83, 84, 84, 88, 93, 93, 93, 98, 98, 103, 124, 124, 128, 128, 134, 138, 164, 164, 167, 167, 184, 184, 184, 184, 187, 187, 201, 201, 205, 211, 211, 213, 236, 237, 270, 277, 303, 303, 305, 305, 348, 348, 349, 349, 355, 356, 374, 382, 382, 382, 386, 386], "ζ = 3/4*": [33, 33, 36, 38, 38, 40, 45, 45, 47, 50, 50, 53, 55, 55, 56, 60, 60, 71, 77, 77, 84, 85, 85, 85, 89, 89, 89, 97, 97, 99, 117, 117, 124, 124, 127, 142, 164, 164, 168, 168, 180, 180, 181, 186, 195, 195, 204, 204, 204, 208, 212, 212, 235, 240, 271, 278, 300, 300, 311, 311, 346, 346, 351, 351, 356, 357, 378, 379, 379, 382, 388, 388], "ζ = 3/2": [37, 37, 38, 38, 39, 46, 47, 47, 49, 51, 51, 53, 58, 58, 58, 58, 70, 70, 76, 76, 79, 80, 86, 86, 90, 93, 93, 94, 94, 96, 111, 111, 121, 121, 130, 136, 162, 162, 171, 171, 177, 179, 179, 187, 196, 199, 199, 208, 208, 211, 211, 213, 237, 238, 272, 279, 301, 301, 312, 312, 345, 345, 350, 350, 358, 359, 374, 382, 382, 383, 383, 391]}}, "density_of_states": {"bin_width_cm-1": 20, "percent_of_modes": [0, 6, 14, 7, 13, 3, 6, 0, 7, 7, 8, 3, 0, 3, 0, 5, 0, 8, 3, 5]}, "mean_frequency_cm-1": 171, "mean_frequency_by_element_cm-1": {"Ag": 64, "As": 163, "S": 230}, "debye_temperature_of_the_mean_frequency_K": 329, "widest_gap_cm-1": 30, "branch_groups": [{"branches": 30, "range_cm-1": [0, 103], "kinetic_energy_percent": {"Ag": 55, "As": 28, "S": 17}}, {"branches": 6, "range_cm-1": [111, 143], "kinetic_energy_percent": {"As": 61, "S": 27, "Ag": 12}}, {"branches": 16, "range_cm-1": [162, 215], "kinetic_energy_percent": {"S": 86}}, {"branches": 2, "range_cm-1": [235, 240], "kinetic_energy_percent": {"S": 92}}, {"branches": 2, "range_cm-1": [270, 279], "kinetic_energy_percent": {"S": 82, "As": 18}}, {"branches": 4, "range_cm-1": [299, 321], "kinetic_energy_percent": {"S": 76, "As": 24}}, {"branches": 6, "range_cm-1": [345, 359], "kinetic_energy_percent": {"S": 73, "As": 26}}, {"branches": 6, "range_cm-1": [374, 391], "kinetic_energy_percent": {"S": 75, "As": 25}}], "zero_point_energy_meV_per_atom": 31.9, "vibrational_free_energy_meV_per_atom": {"50 K": 31, "100 K": 25, "200 K": 2, "298 K": -32, "600 K": -177, "1000 K": -429}, "vibrational_entropy_J_per_K_mol_atoms": {"50 K": 6.7, "100 K": 15.4, "200 K": 28.4, "298 K": 37.3, "600 K": 54.0, "1000 K": 66.6}, "isochoric_heat_capacity_J_per_K_mol_atoms": {"50 K": 9.4, "100 K": 15.8, "200 K": 21.3, "298 K": 23.1, "600 K": 24.4, "1000 K": 24.8}, "isochoric_specific_heat_at_298_K_J_per_g_K": 0.374, "mean_on_site_force_constant_N_per_m": {"Ag": 34, "As": 172, "S": 119}, "rms_displacement_along_one_axis_at_298_K_Å": {"Ag": 0.17, "As": 0.122, "S": 0.128}, "rms_displacement_along_one_axis_at_0_K_Å": {"Ag": 0.055, "As": 0.047, "S": 0.057}, "rms_displacement_by_axis_at_298_K_Å": {"Ag": {"c": 0.173, "perpendicular to c": 0.168}, "As": {"c": 0.128, "perpendicular to c": 0.119}, "S": {"c": 0.145, "perpendicular to c": 0.119}}}, "measured": ["Measured on AgAsS2 (C2/c): standard entropy 150.5 J/(mol K), or 37.62 J/(K·mol of atoms) (298.15 K, evaluated compilation).", "Measured on AgAsS2 (C2/c): standard entropy 150.5 J/(mol K) (298.15 K, evaluated compilation)."], "structure": {"cell": {"a": 13.924, "c": 9.473}, "sites": [["Ag", "18f", -0.0013, 0.4144, 0.1805], ["As", "18f", 0.0443, 0.8801, 0.7995], ["S", "18f", 0.0244, 0.5839, 0.329], ["S", "18f", 0.0424, 0.8811, 0.3161]], "relaxed_in": "r²SCAN", "starting_structure": "a measured one from the Crystallography Open Database"}, "ground_state": {"method": "r²SCAN", "program": "dft", "energy_above_hull_meV_per_atom": 0, "magnetic_order": "none"}, "notes_on_the_results": {"notes": ["The zone's boundary is listed only where a wave doubles the cell. The softest mode there has 52% of its kinetic energy on Ag, 25% on As and 23% on S."]}, "run_times": {"this_property": ["r²SCAN single point, 111 runs: from 11 s (24 atoms, 4×4×4 k-mesh) to 2.2 min (48 atoms, 32 k-points) on 16 vCPUs, summing to 1.9 h.", "r²SCAN DFPT permittivity and Born charges with their ground state (24 atoms, 28 k-points, further k-points of its own for the field's response): 52 s on 16 vCPUs (AMD EPYC).", "phonopy, phonon spectrum and thermal properties from given force constants (24 atoms): 10 s on 4 vCPUs (Intel Xeon).", "phonopy, phonon density of states from given force constants (24 atoms): 2 s on 4 vCPUs (Intel Xeon).", "phonopy, phonon dispersion from given force constants (24 atoms): 2 s on 4 vCPUs (Intel Xeon).", "Together these used 30 vCPU-hours."]}}